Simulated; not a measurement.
{"formula": "LaCoGe2", "space_group": "Cmcm", "property": "vacancy", "of": {"defect": "Co vacancy", "charge": 0}, "method": {"name": "r²SCAN supercell, relaxed in a fixed cell", "program": "dft", "known_error": "In 25 pure metals the vacancy's energy was 0.3 eV from the measured one on average and up to 1.1 eV off; no alloy or metallic compound was checked, and of magnetic compounds only two oxides, whose O vacancies were 0.3 and 0.9 eV too high."}, "notes": ["It is in an antiferromagnetic supercell of 64 atoms that repeats every 10.7 Å.", "In the compound the chemical potential of Co is at most its element's, and wherever it is lower, the vacancy costs less by as much."], "caution": "The crystal's structure or ground state is in some doubt; see the notes after the results.", "structure": {"cell": {"a": 4.322, "b": 17.033, "c": 4.217}, "sites": [["La", "4c", 0, 0.11, 0.25], ["Co", "4c", 0, 0.3195, 0.25], ["Ge", "4c", 0, 0.4561, 0.25], ["Ge", "4c", 0, 0.7499, 0.25]], "relaxed_in": "r²SCAN", "starting_structure": "a calculated one from the Materials Project"}, "values": {"formation_energy_with_its_atom_put_in_its_element_eV": 0.45, "the_same_with_no_atom_moved_eV": 0.62, "element_as": "ferromagnetic fcc Co (space group Fm-3m, lower in r²SCAN than its usual form)", "change_of_net_moment_muB": 0.6}, "ground_state": {"method": "r²SCAN", "program": "dft", "energy_above_hull_meV_per_atom": 0, "magnetic_order": "antiferromagnetic"}, "notes_on_the_results": {"notes": ["Relaxing moves the nearest atoms: 5 Ge by between 0.01 Å inwards and 0.12 Å outwards.", "A learned potential (PET-OMat) gave DFT its first guess, and found no other low minimum by pushing the atoms around this vacancy.", "The remaining notes are on the crystal's structure and ground state.", "Only some starts reach its moments, and DFT often gives such a metal moments that the real one lacks, so this one's may not be real.", "In its magnetic order, a distortion strains the crystal by up to 0.3%, which is averaged out in the structure that is given."]}, "run_times": {"this_property": ["The learned potential PET-OMat, relaxations of a supercell with a vacancy (63 atoms, 1 defect position): 30 s on 16 vCPUs (AMD EPYC).", "r²SCAN relaxation in a fixed cell, 2 runs (18 k-points, spin-polarised, 4 steps): 7.7 min (63 atoms) and 10 min (64 atoms) on 16 vCPUs (Intel Xeon).", "r²SCAN single point, 4 runs (spin-polarised): from 23 s (16 atoms, 72 k-points) to 25 min (63 atoms, 144 k-points) on 16 vCPUs (Intel Xeon), summing to 31 min.", "Together these used 13 vCPU-hours.", "Its runs, timed or not, include those on the perfect crystal, but not any shared ones behind its element's energy."]}}